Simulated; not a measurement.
{"series": "ZrO2 with n Ce on cation sites, in a cell of 32 formula units, with the dopants filling adjacent cation planes in turn, normal to the polar phase's c axis, stress-free", "what_changes": "the number n", "about": "These values are gathered from the members' own records, and the series may have further members that aren't given here. A pair of members is compared in the methods that have both. The methods disagree on it if two put it in opposite orders, each by more than any stated margin, and it's otherwise too close to tell if one is within that margin. Signs are counted likewise. A percentage is null where the mean size is within the margin. Agreement between methods doesn't show that they're right.", "quantities": [{"quantity": "the monoclinic (P2₁/c) phase's energy over the polar phase's, in meV per formula unit", "methods_and_checks": ["DFT, from structures that the learned potential PET-MAD proposed. Each semilocal functional has its own relaxations, and any other method is a single point on those of r²SCAN+rVV10. The nearest checks against measurements follow, for r²SCAN+rVV10. The tetragonal phase's energy over the monoclinic's at 0 K, against the heats of that change in hot HfO2 and ZrO2: 28% too high on 2 values (mark 30%); the change is 98% off. This missed our marks. Whether the dopants with which one lab found a high remanent polarisation (Y, La, Sr, Ba, Nd, Sm and Er) favour polar over monoclinic HfO2, at 6.25%, more than those with a low one (Al, Ga, In, Mg, Co and Ni): 42 of 42 pairs go the right way. This met our marks. The order within either group wasn't tested. Which way HfO2's phases move with more Y, Sr, Ba, Mg or Ce, against experiment: 5 of 6 go the right way. This met our marks. The wrong one is Mg's."], "members": [{"member": "n = 0 (Zr32O64)", "r²SCAN+rVV10": -34.2, "r²SCAN": -50.4, "PBEsol": -52.7, "LDA": -39.5, "HSE06": -62.7, "RPA@r²SCAN": -39.3}, {"member": "n = 2 (Zr30Ce2O64)", "r²SCAN+rVV10": -19.1, "r²SCAN": -35.4, "PBEsol": -37.8, "LDA": -23.4, "HSE06": -47.8}, {"member": "n = 4 (Zr28Ce4O64)", "r²SCAN+rVV10": -7.5, "r²SCAN": -23.9, "PBEsol": -25.9, "LDA": -9.9, "HSE06": -35.8}], "agreement": {"margin": 2.0, "all methods": {"on_each_member's_sign": {"agree": 3, "disagree": 0}, "on_each_pair's_order": {"agree": 3, "disagree": 0}}, "r²SCAN against r²SCAN+rVV10": {"on_each_member's_sign": {"agree": 3, "disagree": 0}, "on_each_pair's_order": {"agree": 3, "disagree": 0}, "mean_difference": -16.3, "mean_absolute_difference_as_percent_of_the_mean_size": 80.4, "mean_absolute_difference_in_changes_between_members_as_percent_of_their_mean_size": 0.7}, "PBEsol against r²SCAN+rVV10": {"on_each_member's_sign": {"agree": 3, "disagree": 0}, "on_each_pair's_order": {"agree": 3, "disagree": 0}, "mean_difference": -18.5, "mean_absolute_difference_as_percent_of_the_mean_size": 91.4, "mean_absolute_difference_in_changes_between_members_as_percent_of_their_mean_size": 1.1}, "LDA against r²SCAN+rVV10": {"on_each_member's_sign": {"agree": 3, "disagree": 0}, "on_each_pair's_order": {"agree": 3, "disagree": 0}, "mean_difference": -4.0, "mean_absolute_difference_as_percent_of_the_mean_size": 19.7, "mean_absolute_difference_in_changes_between_members_as_percent_of_their_mean_size": 10.9}, "HSE06 against r²SCAN+rVV10": {"on_each_member's_sign": {"agree": 3, "disagree": 0}, "on_each_pair's_order": {"agree": 3, "disagree": 0}, "mean_difference": -28.5, "mean_absolute_difference_as_percent_of_the_mean_size": 140.6, "mean_absolute_difference_in_changes_between_members_as_percent_of_their_mean_size": 1.5}}}, {"quantity": "the tetragonal (P4₂/nmc) phase's energy over the polar phase's, in meV per formula unit", "methods_and_checks": ["DFT, from structures that the learned potential PET-MAD proposed. Each semilocal functional has its own relaxations, and any other method is a single point on those of r²SCAN+rVV10. The nearest checks against measurements follow, for r²SCAN+rVV10. The tetragonal phase's energy over the monoclinic's at 0 K, against the heats of that change in hot HfO2 and ZrO2: 28% too high on 2 values (mark 30%); the change is 98% off. This missed our marks. Whether the dopants with which one lab found a high remanent polarisation (Y, La, Sr, Ba, Nd, Sm and Er) favour polar over monoclinic HfO2, at 6.25%, more than those with a low one (Al, Ga, In, Mg, Co and Ni): 42 of 42 pairs go the right way. This met our marks. The order within either group wasn't tested. Which way HfO2's phases move with more Y, Sr, Ba, Mg or Ce, against experiment: 5 of 6 go the right way. This met our marks. The wrong one is Mg's."], "members": [{"member": "n = 0 (Zr32O64)", "r²SCAN+rVV10": 26.8, "r²SCAN": 30.4, "PBEsol": 26.0, "LDA": 10.1, "HSE06": 31.7, "RPA@r²SCAN": 24.3}, {"member": "n = 2 (Zr30Ce2O64)", "r²SCAN+rVV10": 13.8, "r²SCAN": 18.5, "PBEsol": 12.0, "LDA": -5.7, "HSE06": 20.1}, {"member": "n = 4 (Zr28Ce4O64)", "r²SCAN+rVV10": 1.1, "r²SCAN": 6.5, "PBEsol": -1.4, "LDA": -19.5, "HSE06": 9.2}], "agreement": {"margin": 2.0, "all methods": {"on_each_member's_sign": {"agree": 1, "disagree": 2}, "on_each_pair's_order": {"agree": 3, "disagree": 0}}, "r²SCAN against r²SCAN+rVV10": {"on_each_member's_sign": {"agree": 2, "disagree": 0, "too_close_to_tell": 1}, "on_each_pair's_order": {"agree": 3, "disagree": 0}, "mean_difference": 4.57, "mean_absolute_difference_as_percent_of_the_mean_size": 32.9, "mean_absolute_difference_in_changes_between_members_as_percent_of_their_mean_size": 7.0}, "PBEsol against r²SCAN+rVV10": {"on_each_member's_sign": {"agree": 2, "disagree": 0, "too_close_to_tell": 1}, "on_each_pair's_order": {"agree": 3, "disagree": 0}, "mean_difference": -1.7, "mean_absolute_difference_as_percent_of_the_mean_size": 12.2, "mean_absolute_difference_in_changes_between_members_as_percent_of_their_mean_size": 6.6}, "LDA against r²SCAN+rVV10": {"on_each_member's_sign": {"agree": 1, "disagree": 1, "too_close_to_tell": 1}, "on_each_pair's_order": {"agree": 3, "disagree": 0}, "mean_difference": -18.9, "mean_absolute_difference_as_percent_of_the_mean_size": 136.2, "mean_absolute_difference_in_changes_between_members_as_percent_of_their_mean_size": 15.2}, "HSE06 against r²SCAN+rVV10": {"on_each_member's_sign": {"agree": 2, "disagree": 0, "too_close_to_tell": 1}, "on_each_pair's_order": {"agree": 3, "disagree": 0}, "mean_difference": 6.43, "mean_absolute_difference_as_percent_of_the_mean_size": 46.3, "mean_absolute_difference_in_changes_between_members_as_percent_of_their_mean_size": 12.5}}}, {"quantity": "the polar phase's gap, in eV", "methods_and_checks": ["DFT, from structures that the learned potential PET-MAD proposed. Each semilocal functional has its own relaxations, and any other method is a single point on those of r²SCAN+rVV10. The gap counts a defect's level. The nearest checks against measurements follow. The HSE06 gap, against a film of Hf0.5Zr0.5O2: 6% too high on 1 value (mark 10%). This met our marks."], "members": [{"member": "n = 0 (Zr32O64)", "r²SCAN+rVV10": 4.4, "r²SCAN": 4.4, "PBEsol": 3.87, "LDA": 3.9, "HSE06": 5.52, "G₀W₀@r²SCAN": 5.76}, {"member": "n = 2 (Zr30Ce2O64)", "r²SCAN+rVV10": 2.39, "r²SCAN": 2.35, "PBEsol": 2.11, "LDA": 2.17, "HSE06": 3.99}, {"member": "n = 4 (Zr28Ce4O64)", "r²SCAN+rVV10": 2.32, "r²SCAN": 2.28, "PBEsol": 2.04, "LDA": 2.1, "HSE06": 3.87}], "agreement": {"margin": 0.03, "all methods": {"on_each_member's_sign": {"agree": 3, "disagree": 0}, "on_each_pair's_order": {"agree": 3, "disagree": 0}}, "r²SCAN against r²SCAN+rVV10": {"on_each_member's_sign": {"agree": 3, "disagree": 0}, "on_each_pair's_order": {"agree": 3, "disagree": 0}, "mean_difference": -0.0267, "mean_absolute_difference_as_percent_of_the_mean_size": 0.9, "mean_absolute_difference_in_changes_between_members_as_percent_of_their_mean_size": 1.9}, "PBEsol against r²SCAN+rVV10": {"on_each_member's_sign": {"agree": 3, "disagree": 0}, "on_each_pair's_order": {"agree": 3, "disagree": 0}, "mean_difference": -0.363, "mean_absolute_difference_as_percent_of_the_mean_size": 12.0, "mean_absolute_difference_in_changes_between_members_as_percent_of_their_mean_size": 12.0}, "LDA against r²SCAN+rVV10": {"on_each_member's_sign": {"agree": 3, "disagree": 0}, "on_each_pair's_order": {"agree": 3, "disagree": 0}, "mean_difference": -0.313, "mean_absolute_difference_as_percent_of_the_mean_size": 10.3, "mean_absolute_difference_in_changes_between_members_as_percent_of_their_mean_size": 13.5}, "HSE06 against r²SCAN+rVV10": {"on_each_member's_sign": {"agree": 3, "disagree": 0}, "on_each_pair's_order": {"agree": 3, "disagree": 0}, "mean_difference": 1.42, "mean_absolute_difference_as_percent_of_the_mean_size": 46.9, "mean_absolute_difference_in_changes_between_members_as_percent_of_their_mean_size": 23.1}}}, {"quantity": "the barrier to uniform reversal by the tetragonal structure, in meV per formula unit", "methods_and_checks": ["DFT, from structures that the learned potential PET-MAD proposed. Each semilocal functional has its own relaxations, and any other method is a single point on those of r²SCAN+rVV10. A barrier is its top over the starting state, so it leaves out the larger climb from any lower structure on the way. Barriers have no measured values. The nearest checks against measurements follow, for r²SCAN+rVV10. The steepest slope of a uniform reversal's energy against its polarisation, on the route where it's least, against the coercive fields along c of (111) HfO2 films with Ce, Y or Zr: 7.7 times as large on 5 values (mark 50%). This missed our marks. Films switch by nuclei and moving walls."], "members": [{"member": "n = 0 (Zr32O64)", "r²SCAN+rVV10": 42.2, "r²SCAN": 40.8, "PBEsol": 41.5, "LDA": 39.0, "HSE06": 41.1, "RPA@r²SCAN": 45.6}, {"member": "n = 2 (Zr30Ce2O64)", "r²SCAN+rVV10": 29.3, "r²SCAN": 28.8, "PBEsol": 27.9, "LDA": 23.7, "HSE06": 28.9}, {"member": "n = 4 (Zr28Ce4O64)", "r²SCAN+rVV10": 16.6, "r²SCAN": 17.0, "PBEsol": 14.5, "LDA": 9.0, "HSE06": 17.8}], "agreement": {"margin": 2.0, "all methods": {"on_each_member's_sign": {"agree": 3, "disagree": 0}, "on_each_pair's_order": {"agree": 3, "disagree": 0}}, "r²SCAN against r²SCAN+rVV10": {"on_each_member's_sign": {"agree": 3, "disagree": 0}, "on_each_pair's_order": {"agree": 3, "disagree": 0}, "mean_difference": -0.5, "mean_absolute_difference_as_percent_of_the_mean_size": 2.6, "mean_absolute_difference_in_changes_between_members_as_percent_of_their_mean_size": 7.0}, "PBEsol against r²SCAN+rVV10": {"on_each_member's_sign": {"agree": 3, "disagree": 0}, "on_each_pair's_order": {"agree": 3, "disagree": 0}, "mean_difference": -1.4, "mean_absolute_difference_as_percent_of_the_mean_size": 4.8, "mean_absolute_difference_in_changes_between_members_as_percent_of_their_mean_size": 5.5}, "LDA against r²SCAN+rVV10": {"on_each_member's_sign": {"agree": 3, "disagree": 0}, "on_each_pair's_order": {"agree": 3, "disagree": 0}, "mean_difference": -5.47, "mean_absolute_difference_as_percent_of_the_mean_size": 18.6, "mean_absolute_difference_in_changes_between_members_as_percent_of_their_mean_size": 17.2}, "HSE06 against r²SCAN+rVV10": {"on_each_member's_sign": {"agree": 3, "disagree": 0}, "on_each_pair's_order": {"agree": 3, "disagree": 0}, "mean_difference": -0.1, "mean_absolute_difference_as_percent_of_the_mean_size": 3.1, "mean_absolute_difference_in_changes_between_members_as_percent_of_their_mean_size": 9.0}}}, {"quantity": "the barrier to uniform reversal across the cation planes, in meV per formula unit", "methods_and_checks": ["DFT, from structures that the learned potential PET-MAD proposed. Each semilocal functional has its own relaxations, and any other method is a single point on those of r²SCAN+rVV10. A barrier is its top over the starting state, so it leaves out the larger climb from any lower structure on the way. Barriers have no measured values. The nearest checks against measurements follow, for r²SCAN+rVV10. The steepest slope of a uniform reversal's energy against its polarisation, on the route where it's least, against the coercive fields along c of (111) HfO2 films with Ce, Y or Zr: 7.7 times as large on 5 values (mark 50%). This missed our marks. Films switch by nuclei and moving walls."], "members": [{"member": "n = 0 (Zr32O64)", "r²SCAN+rVV10": 129.1, "r²SCAN": 142.4, "PBEsol": 134.8, "LDA": 130.7, "HSE06": 163.8, "RPA@r²SCAN": 144.0}, {"member": "n = 2 (Zr30Ce2O64)", "r²SCAN+rVV10": 126.8, "r²SCAN": 140.0, "PBEsol": 132.7, "LDA": 129.3, "HSE06": 161.0}, {"member": "n = 4 (Zr28Ce4O64)", "r²SCAN+rVV10": 129.7, "r²SCAN": 143.4, "PBEsol": 136.1, "LDA": 133.1, "HSE06": 164.5}], "agreement": {"margin": 2.0, "all methods": {"on_each_member's_sign": {"agree": 3, "disagree": 0}, "on_each_pair's_order": {"agree": 1, "disagree": 0, "too_close_to_tell": 2}}, "r²SCAN against r²SCAN+rVV10": {"on_each_member's_sign": {"agree": 3, "disagree": 0}, "on_each_pair's_order": {"agree": 2, "disagree": 0, "too_close_to_tell": 1}, "mean_difference": 13.4, "mean_absolute_difference_as_percent_of_the_mean_size": 10.4, "mean_absolute_difference_in_changes_between_members_as_percent_of_their_mean_size": null}, "PBEsol against r²SCAN+rVV10": {"on_each_member's_sign": {"agree": 3, "disagree": 0}, "on_each_pair's_order": {"agree": 2, "disagree": 0, "too_close_to_tell": 1}, "mean_difference": 6.0, "mean_absolute_difference_as_percent_of_the_mean_size": 4.7, "mean_absolute_difference_in_changes_between_members_as_percent_of_their_mean_size": null}, "LDA against r²SCAN+rVV10": {"on_each_member's_sign": {"agree": 3, "disagree": 0}, "on_each_pair's_order": {"agree": 1, "disagree": 0, "too_close_to_tell": 2}, "mean_difference": 2.5, "mean_absolute_difference_as_percent_of_the_mean_size": 1.9, "mean_absolute_difference_in_changes_between_members_as_percent_of_their_mean_size": null}, "HSE06 against r²SCAN+rVV10": {"on_each_member's_sign": {"agree": 3, "disagree": 0}, "on_each_pair's_order": {"agree": 2, "disagree": 0, "too_close_to_tell": 1}, "mean_difference": 34.6, "mean_absolute_difference_as_percent_of_the_mean_size": 26.9, "mean_absolute_difference_in_changes_between_members_as_percent_of_their_mean_size": null}}}, {"quantity": "the barrier on the lowest free path found, in meV per formula unit", "methods_and_checks": ["DFT, from structures that the learned potential PET-MAD proposed. Each semilocal functional has its own relaxations, and any other method is a single point on those of r²SCAN+rVV10. A barrier is its top over the starting state, so it leaves out the larger climb from any lower structure on the way. On a free path the rows of atoms needn't reverse in step, so its barrier depends on the cell's size. The main method is r²SCAN+rVV10. The other methods have only the saddle that is highest in the main one. Barriers have no measured values. The nearest checks against measurements follow, for r²SCAN+rVV10. The steepest slope of a uniform reversal's energy against its polarisation, on the route where it's least, against the coercive fields along c of (111) HfO2 films with Ce, Y or Zr: 7.7 times as large on 5 values (mark 50%). This missed our marks. Films switch by nuclei and moving walls."], "members": [{"member": "n = 0 (Zr32O64)", "note": "Its rows are in step at its top.", "r²SCAN+rVV10": 42.2, "r²SCAN": 40.8, "PBEsol": 41.6, "LDA": 38.3, "HSE06": 40.9}, {"member": "n = 2 (Zr30Ce2O64)", "note": "Its rows are in step at its top.", "r²SCAN+rVV10": 27.8, "r²SCAN": 27.7, "PBEsol": 26.2, "LDA": 20.9, "HSE06": 27.7}, {"member": "n = 4 (Zr28Ce4O64)", "note": "Its rows are in step at its top.", "r²SCAN+rVV10": 16.2, "r²SCAN": 16.5, "PBEsol": 14.1, "LDA": 8.7, "HSE06": 17.3}], "agreement": {"margin": 2.0, "all methods": {"on_each_member's_sign": {"agree": 3, "disagree": 0}, "on_each_pair's_order": {"agree": 3, "disagree": 0}}, "r²SCAN against r²SCAN+rVV10": {"on_each_member's_sign": {"agree": 3, "disagree": 0}, "on_each_pair's_order": {"agree": 3, "disagree": 0}, "mean_difference": -0.4, "mean_absolute_difference_as_percent_of_the_mean_size": 2.1, "mean_absolute_difference_in_changes_between_members_as_percent_of_their_mean_size": 6.5}, "PBEsol against r²SCAN+rVV10": {"on_each_member's_sign": {"agree": 3, "disagree": 0}, "on_each_pair's_order": {"agree": 3, "disagree": 0}, "mean_difference": -1.43, "mean_absolute_difference_as_percent_of_the_mean_size": 5.0, "mean_absolute_difference_in_changes_between_members_as_percent_of_their_mean_size": 5.8}, "LDA against r²SCAN+rVV10": {"on_each_member's_sign": {"agree": 3, "disagree": 0}, "on_each_pair's_order": {"agree": 3, "disagree": 0}, "mean_difference": -6.1, "mean_absolute_difference_as_percent_of_the_mean_size": 21.2, "mean_absolute_difference_in_changes_between_members_as_percent_of_their_mean_size": 13.8}, "HSE06 against r²SCAN+rVV10": {"on_each_member's_sign": {"agree": 3, "disagree": 0}, "on_each_pair's_order": {"agree": 3, "disagree": 0}, "mean_difference": -0.1, "mean_absolute_difference_as_percent_of_the_mean_size": 2.9, "mean_absolute_difference_in_changes_between_members_as_percent_of_their_mean_size": 9.2}}}, {"quantity": "the polarisation that reverses by the tetragonal structure, in μC/cm²", "methods_and_checks": ["DFT, from structures that the learned potential PET-MAD proposed. Each semilocal functional has its own relaxations, and any other method is a single point on those of r²SCAN+rVV10. The nearest checks against measurements follow, for r²SCAN+rVV10. The polarisation by the tetragonal route, against spontaneous ones inferred from Y-doped HfO2 films: 12% off on 3 values (mark 20%). This met our marks. That polarisation, against √3 times the remanent one of (111) HfO2 films with Ce, Y or Zr: 2.1 times as large on 5 values (mark 20%); the changes are 46% off; 2 of 2 go the right way. This missed our marks. A remanent value counts only the part of a film that is polar and switches."], "members": [{"member": "n = 0 (Zr32O64)", "r²SCAN+rVV10": 53.7, "r²SCAN": 51.7, "PBEsol": 54.5, "LDA": 56.4}, {"member": "n = 2 (Zr30Ce2O64)", "r²SCAN+rVV10": 50.9, "r²SCAN": 48.6, "PBEsol": 51.3, "LDA": 53.0}, {"member": "n = 4 (Zr28Ce4O64)", "r²SCAN+rVV10": 46.9, "r²SCAN": 44.7, "PBEsol": 47.1, "LDA": 48.2}], "agreement": {"margin": 0.3, "all methods": {"on_each_member's_sign": {"agree": 3, "disagree": 0}, "on_each_pair's_order": {"agree": 3, "disagree": 0}}, "r²SCAN against r²SCAN+rVV10": {"on_each_member's_sign": {"agree": 3, "disagree": 0}, "on_each_pair's_order": {"agree": 3, "disagree": 0}, "mean_difference": -2.17, "mean_absolute_difference_as_percent_of_the_mean_size": 4.3, "mean_absolute_difference_in_changes_between_members_as_percent_of_their_mean_size": 4.4}, "PBEsol against r²SCAN+rVV10": {"on_each_member's_sign": {"agree": 3, "disagree": 0}, "on_each_pair's_order": {"agree": 3, "disagree": 0}, "mean_difference": 0.467, "mean_absolute_difference_as_percent_of_the_mean_size": 0.9, "mean_absolute_difference_in_changes_between_members_as_percent_of_their_mean_size": 8.8}, "LDA against r²SCAN+rVV10": {"on_each_member's_sign": {"agree": 3, "disagree": 0}, "on_each_pair's_order": {"agree": 3, "disagree": 0}, "mean_difference": 2.03, "mean_absolute_difference_as_percent_of_the_mean_size": 4.0, "mean_absolute_difference_in_changes_between_members_as_percent_of_their_mean_size": 20.6}}}, {"quantity": "the polarisation that reverses across the cation planes, in μC/cm²", "methods_and_checks": ["DFT, from structures that the learned potential PET-MAD proposed. Each semilocal functional has its own relaxations, and any other method is a single point on those of r²SCAN+rVV10. The nearest checks against measurements follow, for r²SCAN+rVV10. The polarisation by the tetragonal route, against spontaneous ones inferred from Y-doped HfO2 films: 12% off on 3 values (mark 20%). This met our marks. That polarisation, against √3 times the remanent one of (111) HfO2 films with Ce, Y or Zr: 2.1 times as large on 5 values (mark 20%); the changes are 46% off; 2 of 2 go the right way. This missed our marks. A remanent value counts only the part of a film that is polar and switches."], "members": [{"member": "n = 0 (Zr32O64)", "r²SCAN+rVV10": 66.5, "r²SCAN": 67.8, "PBEsol": 66.2, "LDA": 66.1}, {"member": "n = 2 (Zr30Ce2O64)", "r²SCAN+rVV10": 68.2, "r²SCAN": 69.8, "PBEsol": 68.3, "LDA": 68.4}, {"member": "n = 4 (Zr28Ce4O64)", "r²SCAN+rVV10": 71.1, "r²SCAN": 72.7, "PBEsol": 71.6, "LDA": 72.3}], "agreement": {"margin": 0.3, "all methods": {"on_each_member's_sign": {"agree": 3, "disagree": 0}, "on_each_pair's_order": {"agree": 3, "disagree": 0}}, "r²SCAN against r²SCAN+rVV10": {"on_each_member's_sign": {"agree": 3, "disagree": 0}, "on_each_pair's_order": {"agree": 3, "disagree": 0}, "mean_difference": 1.5, "mean_absolute_difference_as_percent_of_the_mean_size": 2.2, "mean_absolute_difference_in_changes_between_members_as_percent_of_their_mean_size": 6.5}, "PBEsol against r²SCAN+rVV10": {"on_each_member's_sign": {"agree": 3, "disagree": 0}, "on_each_pair's_order": {"agree": 3, "disagree": 0}, "mean_difference": 0.1, "mean_absolute_difference_as_percent_of_the_mean_size": 0.4, "mean_absolute_difference_in_changes_between_members_as_percent_of_their_mean_size": 17.4}, "LDA against r²SCAN+rVV10": {"on_each_member's_sign": {"agree": 3, "disagree": 0}, "on_each_pair's_order": {"agree": 3, "disagree": 0}, "mean_difference": 0.333, "mean_absolute_difference_as_percent_of_the_mean_size": 0.9, "mean_absolute_difference_in_changes_between_members_as_percent_of_their_mean_size": 34.8}}}]}